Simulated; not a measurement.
{"material": "amorphous Sn₇₇Zn₂₃ oxide", "nominal_atomic_percent": {"O": 63.9, "Sn": 27.8, "Zn": 8.3}, "how_its_cells_were_made": "The learned potential PET-MAD-S 1.6 cooled 6 melts of about 101 atoms (starting temperature 3400 to 3600 K) at 74 to 220 K/ps, with its pressure corrected to DFT's, to 45% of their starting temperature, and then to 300 K in a few ps. VASP, in r²SCAN+rVV10 without spin, then relaxed each glass's atoms and volume at 0 K. Springs kept the hot anions from pairing. So fast a quench leaves more disorder than a real glass has, and the composition may really crystallise or unmix.", "cell": "Number 3 of 6. One cell's values scatter about the glass's.", "atoms_in_the_cell": {"O": 64, "Sn": 28, "Zn": 8}, "structure": {"method": "A learned potential's quench, last relaxed in r²SCAN+rVV10 by our DFT code.", "cubic_cell_side_angstrom": 10.814, "positions_angstrom": {"O": [[2.51, 10.23, 6.76], [0.95, 3.83, 6.68], [7.67, 2.71, 5.17], [8.89, 4.52, 9.57], [1.5, 8.51, 8.54], [5.1, 0.12, 3.74], [8.65, 7.59, 10.33], [7.83, 0.2, 6.96], [6.72, 3.45, 0.35], [3.55, 9.04, 4.69], [0.02, 3.37, 4.09], [3.85, 4.91, 1.34], [0.11, 0.33, 7.96], [0.17, 1.19, 2.64], [4.08, 7.63, 7.35], [8.03, 0.32, 3.79], [4.73, 2.0, 5.37], [5.24, 10.04, 6.61], [9.11, 8.03, 2.45], [3.91, 10.53, 9.43], [10.47, 6.34, 4.81], [3.69, 2.41, 10.31], [2.25, 1.71, 7.92], [9.61, 2.58, 7.29], [6.65, 9.14, 2.13], [2.33, 6.31, 5.76], [5.28, 5.66, 9.73], [0.12, 6.36, 0.03], [9.28, 8.6, 5.0], [2.99, 7.34, 0.33], [1.68, 0.25, 10.73], [6.89, 6.02, 1.07], [5.21, 4.89, 5.37], [10.32, 0.82, 5.28], [5.62, 1.13, 0.78], [8.04, 2.48, 2.42], [9.45, 8.61, 7.84], [0.58, 9.48, 2.22], [8.07, 1.45, 9.27], [3.6, 9.74, 1.8], [10.26, 9.75, 10.06], [0.46, 3.44, 9.34], [6.75, 3.99, 7.37], [9.07, 5.07, 6.37], [3.26, 1.89, 2.01], [9.77, 1.91, 0.38], [2.41, 5.24, 9.71], [1.16, 3.85, 1.29], [7.7, 5.53, 3.83], [2.09, 1.27, 4.75], [6.29, 8.39, 4.57], [7.28, 6.88, 6.6], [9.28, 4.78, 1.64], [1.0, 8.85, 4.94], [5.52, 8.39, 10.68], [5.6, 3.55, 2.88], [1.39, 6.78, 2.55], [5.67, 1.83, 7.97], [3.55, 4.29, 7.7], [2.56, 4.2, 3.89], [8.46, 10.59, 0.91], [10.62, 6.37, 7.88], [4.58, 7.01, 2.69], [7.18, 9.82, 9.25]], "Sn": [[5.64, 10.7, 8.37], [10.79, 7.85, 3.54], [1.66, 2.61, 3.02], [4.9, 8.95, 3.18], [9.28, 7.18, 6.41], [7.37, 4.44, 2.25], [4.89, 3.38, 6.71], [7.89, 9.18, 3.72], [1.09, 4.98, 5.01], [4.75, 3.11, 1.09], [3.87, 0.18, 5.35], [1.91, 10.49, 8.7], [10.57, 7.77, 9.38], [4.94, 6.67, 0.66], [1.94, 5.71, 0.82], [10.23, 3.84, 0.2], [7.35, 8.92, 0.26], [10.61, 0.07, 0.91], [0.64, 1.77, 6.6], [2.46, 3.37, 9.08], [7.2, 5.06, 5.64], [2.48, 8.2, 6.25], [7.67, 2.15, 7.28], [3.66, 0.44, 0.54], [9.26, 1.92, 3.98], [9.05, 10.5, 8.46], [10.12, 4.41, 7.93], [7.68, 1.6, 0.46]], "Zn": [[7.06, 5.08, 9.86], [3.81, 6.16, 8.53], [6.26, 1.66, 3.93], [0.84, 10.61, 4.18], [9.11, 6.62, 1.11], [5.71, 8.05, 6.39], [2.19, 8.47, 1.66], [4.3, 5.22, 3.62]]}}, "density": {"method": "The volume that VASP's r²SCAN+rVV10 gave after the learned potential's quench.", "known_error": "It was 4% from the measured density (root mean square) in 45 oxide glasses and dense films.", "g_per_cm3": 6.4}, "thermal_conductivity": {"method": "Calculated by the harmonic theory of Allen and Feldman, in r²SCAN+rVV10 without spin, by our plane-wave PAW DFT code. That relaxed the cell's atoms again at its volume, to 0.003 eV/Å, and found its force constants by perturbation theory, at 500 eV and Γ. They were interpolated to 4×4×4 wavevectors, with the long-ranged forces of the Born charges. A mode's diffusivity sums its couplings to the others by the heat flux, and we gave that sum's delta function a Gaussian's standard deviation of 1.1 meV, which is four spacings of the lower half of the modes. The modes have Bose–Einstein statistics, and the structure is frozen at every temperature. Anharmonicity, the long free paths of sound waves, any electrons' heat and a film's interfaces are left out.", "known_error": "It usually reads low, and it failed its check on films. For about 55 bulk oxide glasses at room temperature, it gave a median 0.8 of the measured value, and 0.65 to 1.1 for eight in ten. About a quarter of those were measured as diffusivities, which we multiplied by our own heat capacities. For 19 oxide and nitride films the median was 0.8 too, but that range was 0.5 to 1.6, and it predicted the changes between one laboratory's films no better than assuming none. In–Zn and In–Ga–Zn oxides read 0.45 to 0.75, and no oxide of Hf or Zr could be checked. Other temperatures are nearly unchecked, and the cold values can be much lower still, as Si₃N₄'s was at 100 K.", "at_300_k_w_per_m_k": 0.806, "along_x_y_and_z_at_300_k_w_per_m_k": [0.842, 0.83, 0.748], "by_temperature_w_per_m_k": {"100 K": 0.443, "150 K": 0.589, "200 K": 0.688, "250 K": 0.758, "300 K": 0.806, "400 K": 0.866, "500 K": 0.899, "600 K": 0.919}}, "dielectric_response": {"method": "Perturbation theory in r²SCAN+rVV10 by our DFT code, on a shifted 2×2×2 mesh, with the ions' part from the harmonic modes at Γ. One soft mode can dominate that part in a cell.", "known_error": "These weren't themselves checked against measurements. In 356 oxide cells both constants were a median 2% above those of a method in VASP, whose static constant erred by about 25% against measured oxides. That one was 1.6 to 1.8 times too high for five of nine films with much La or Zr, and only 0.4 to 0.6 of the four highest measured constants, those of Nb₂O₅, SrTa₂O₆, LaLuO₃ and a bismuth borate.", "electronic_dielectric_constant": 4.29, "static_dielectric_constant": 14.7, "mean_born_charges_e": {"O": -2.06, "Sn": 4.08, "Zn": 2.23}}, "notes_on_the_results": {"remarks": ["1 of the 6 melts showed Bragg peaks at first, and ended amorphous only when cooled again, faster."]}, "run_times": ["r²SCAN+rVV10 relaxation, perturbation theory with a field and Allen–Feldman sums in our DFT code (100 atoms): 629 s on 16 vCPUs (AMD EPYC)."]}